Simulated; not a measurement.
{"formula": "CsK2Na3Br6", "space_group": "C2/m", "property": "refractive index and optical absorption", "method": {"name": "r²SCAN+rVV10 by independent particles, moved to HSE06's gap, without excitons, local fields, phonons or spin–orbit coupling", "program": "dft", "known_error": "In our tests on 54 crystals with direct gaps over 1.2 eV, it missed the refractive index measured below the gap by 3% on average, while Abbe numbers were about a quarter too high, and absorption near the edge was often only half the measured."}, "notes": ["The onsets rest on HSE06's gap, which is too narrow in such halides, and leave out excitons, which lower a real edge and so take back part of that error. In our tests on five, that gap lay from 1.5 eV under the measured edge of absorption to 0.3 above it.", "The remaining notes are on the crystal's structure and ground state.", "The gap of a halide in r²SCAN+rVV10 is typically 25 to 35% too narrow, by our tests."], "caution": "Some of these results are doubtful; see the notes after them.", "structure": {"cell": {"a": 19.7, "b": 4.42, "c": 9.118, "beta": 104.96}, "sites": [["Cs", "2a", 0, 0, 0], ["K", "4i", 0.3326, 0, 0.6652], ["Na", "2c", 0, 0, 0.5], ["Na", "4i", 0.3333, 0, 0.1728], ["Br", "4i", 0.1619, 0, 0.5949], ["Br", "4i", 0.1794, 0, 0.0732], ["Br", "4i", 0.493, 0, 0.2853]], "relaxed_in": "r²SCAN+rVV10", "starting_structure": "a calculated one from the Alexandria database"}, "values": {"refractive_index_at_long_wavelengths": 1.66, "electronic_permittivity": 2.75, "refractive_index_at_589_nm": 1.69, "birefringence_at_long_wavelengths": 0.008, "birefringence_at_589_nm": 0.009, "abbe_number": 37, "onset_of_direct_absorption_at_1_per_μm_eV": 5.41, "onset_above_band_gap_eV": 0.06, "onset_of_direct_absorption_at_10_per_μm_eV": 6.2, "direct_absorption_at_589_nm_per_μm": 0, "efficiency_of_an_ideal_solar_cell_0.5_μm_thick_by_direct_absorption_percent": 0.0}, "ground_state": {"method": "r²SCAN+rVV10", "program": "dft", "energy_above_hull_meV_per_atom": 43, "magnetic_order": "none"}, "notes_on_the_results": {"notes": ["Every transition is moved up by 0.60 eV, which makes the least direct gap 5.35 eV, as in HSE06. That is also its band gap.", "The transition across r²SCAN+rVV10's least direct gap, at Γ, is allowed: its Kane energy 2|p|²/m is 2.27 eV, as a mean over polarisations. Another strong transition lies only 0.07 eV higher, and isn't counted.", "The polarisations' onsets lie close together: their spread, from where one reaches 1 per μm to where all do, is 0.07 eV.", "Up to 12 eV, the mean ε₂, smoothed by 0.1 eV, has peaks of 4.1 at 8.0 eV and 4.2 at 10.7 eV.", "Spin–orbit coupling, which is left out, narrows the least direct gap by 0.15 eV, and may move the onsets by as much."]}, "run_times": {"this_property": ["HSE06 single point with band energies (12 atoms, 15 k-points, bands at 7 k-points): 12 s on 16 vCPUs (Intel Xeon).", "r²SCAN+rVV10 single point with independent-particle optics (12 atoms, 60 k-points, 115 bands, k·p interpolation between the k-points): 87 s on 4 vCPUs (Intel Xeon).", "r²SCAN+rVV10 single point with independent-particle optics (12 atoms, 60 k-points, 1 k-point for the optics, 37 empty bands): 48 s on 4 vCPUs (Intel Xeon).", "Together these used 12 vCPU-minutes."]}}